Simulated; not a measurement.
{"formula": "Mg3Fe4V6O24", "space_group": "P-1", "property": "effective masses", "method": {"name": "r²SCAN+U without spin–orbit coupling or phonons, as the bare bands' conductivity masses, averaged over each edge's carriers at 300 K", "program": "The DFT code and BoltzTraP2 26.3.1"}, "notes": ["A carrier's mass is the harmonic mean over directions.", "The distance to the next band is the least at one k-point, among the states within 0.1 eV of the edge.", "The moments are held in their order, which a real crystal may have lost at 300 K. Another order, even of nearly the same energy, can halve or double a heavy mass.", "Values are capped at 50 mₑ. A heavier mass is only rough, and the interpolation's noise can make it far too light.", "These masses can depend strongly on the U, and with the same U two codes differed by a quarter in one of our tests. Real carriers in such a crystal may hop as small polarons, which are left out.", "Coordinates of k are in the reciprocal axes of the conventional cell.", "The remaining notes are on the crystal's structure and ground state.", "In our tests on oxides, the gap in r²SCAN with a U missed measured ones by 0.5 eV on average, and was about as often too wide as too narrow.", "r²SCAN+U can choose the wrong magnetic order, or give one to a crystal that really has none."], "caution": "Some of these results are doubtful; see the notes after them.", "structure": {"cell": {"a": 6.657, "b": 8.053, "c": 9.738, "alpha": 105.12, "beta": 106.13, "gamma": 101.99}, "sites": [["Mg", "1a", 0, 0, 0], ["Mg", "2i", 0.2784, 0.7967, 0.2902], ["Fe", "2i", 0.0495, 0.7133, 0.5168], ["Fe", "2i", 0.3804, 0.4552, 0.1107], ["V", "2i", 0.0997, 0.5916, 0.8322], ["V", "2i", 0.225, 0.1559, 0.7739], ["V", "2i", 0.3953, 0.2271, 0.3707], ["O", "2i", 0.0123, 0.2142, 0.6666], ["O", "2i", 0.0692, 0.5518, 0.6421], ["O", "2i", 0.1194, 0.8017, 0.9141], ["O", "2i", 0.1313, 0.5357, 0.1527], ["O", "2i", 0.1866, 0.9384, 0.6922], ["O", "2i", 0.219, 0.1997, 0.9583], ["O", "2i", 0.2325, 0.2796, 0.4689], ["O", "2i", 0.2584, 0.0184, 0.2349], ["O", "2i", 0.332, 0.5361, 0.9225], ["O", "2i", 0.3589, 0.7692, 0.4995], ["O", "2i", 0.4425, 0.3753, 0.2789], ["O", "2i", 0.473, 0.2684, 0.7719]], "relaxed_in": "r²SCAN+U (U = 2.5 eV on Fe and 1 eV on V)", "starting_structure": "a calculated one from the Materials Project"}, "values": {"electron_mass_mₑ": 28, "electron_masses_by_direction_mₑ": {"at 20° from the normal to the ab plane": 16, "at 20° from a": 36, "at 21° from b": "over 50"}, "electron_density_of_states_mass_mₑ": 16, "effective_density_of_conduction_states_at_300_K_per_cm3": 1.6e+21, "conduction_bottom_at": "near k = (−0.36, 0.33, 0.44)", "distance_to_the_next_conduction_band_of_its_spin_eV": 0.01, "hole_mass_mₑ": 10, "hole_masses_by_direction_mₑ": {"at 18° from b": 5.8, "at 28° from [110]": 10, "at 3° from the normal to the ab plane": "over 50"}, "hole_density_of_states_mass_mₑ": 8.0, "effective_density_of_valence_states_at_300_K_per_cm3": 5.6e+20, "valence_top_at": "zone-boundary point k = (0.5, 0, −0.5)", "distance_to_the_next_valence_band_of_its_spin_eV": 0.03}, "ground_state": {"method": "r²SCAN+U", "program": "dft", "energy_above_hull_meV_per_atom": 2, "magnetic_order": "antiferromagnetic"}, "notes_on_the_results": {"notes": ["Electrons, whose edge lies at a point near k = (−0.36, 0.33, 0.44): 16.5 mₑ at 20° from the normal to the ab plane, 35.9 at 20° from a and 55 at 21° from b, with a harmonic mean of 28.1. Their density-of-states mass, with all bands and valleys, is 16.2 mₑ. At the edge's own wavevector, the next band of its spin lies 0.08 eV higher. Among the states within 0.1 eV of the edge, that vertical distance falls to about 0.01 eV.", "Holes, whose edge lies at the zone-boundary point k = (0.5, 0, −0.5): 5.81 mₑ at 18° from b, 10.1 at 28° from [110] and 50 at 3° from the normal to the ab plane, with a harmonic mean of 10.3. Their density-of-states mass, with all bands and valleys, is 7.97 mₑ. At the edge's own wavevector, the next band of its spin lies 0.22 eV lower. Among the states within 0.1 eV of the edge, that vertical distance falls to about 0.03 eV."], "on_the_method": {"known_error": "We have no test on magnets or on bands as narrow as its electrons' and holes', whose masses depend strongly on the functional and the U, and whose real carriers often hop as small polarons."}}, "run_times": {"this_property": ["r²SCAN+U single point with band energies, 9 runs (37 atoms, 96 k-points, spin-polarised): from 93 s (bands at 27 k-points) to 3.8 min (bands at 160 k-points) on 16 vCPUs, summing to 27 min.", "BoltzTraP2, band interpolation and Boltzmann transport (37 atoms, 26 bands, 358 irreducible k-points): 16 s on 4 vCPUs (AMD EPYC).", "Together these used 7.2 vCPU-hours."]}}